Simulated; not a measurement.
{"formula": "TlCuThSe3", "space_group": "Cmcm", "property": "point defect", "of": {"defect": "Se vacancy", "site": ["Se", "8f", 0, 0.367, 0.5664]}, "method": {"name": "r²SCAN+rVV10 supercell at one k-point, searched from several starting structures in PBEsol, corrected for its size, and set against HSE06's band edges", "program": "VASP 6.6.1, with our DFT code for the band edges and the permittivity, and pydefect 0.10.1 for the correction", "known_error": "Seven anion vacancies' levels were 0.6 eV from measured ones on average; formation energies were 0.5 eV off for Schottky and Frenkel pairs, nearly all in halides, and a like calculation of neutral oxygen vacancies was 0.8 eV off."}, "notes": ["Charges from +2 to −4 were calculated, in a supercell of 48 atoms whose images lie 9.5 Å apart. There, at one mean-value k-point, away from Γ, VASP relaxed 21 defect structures with PBEsol, and then, with r²SCAN+rVV10, the best at each charge that the defect held. A relaxation stops, often at its first step in the second functional, once it is predicted to gain under 4 meV more in the first or 8 meV in the second, and that gain is counted. One that runs out of steps may have up to 50 meV left. The size correction (after Kumagai and Oba) uses a static permittivity of 15 to 21 by axis. Of two sites it is on the one that is lowest at a charge of +2, by 0.01 eV in PBEsol. Its other charges were started only there, and on another site its levels may differ.", "The remaining notes are on the crystal's structure and ground state.", "r²SCAN+rVV10 puts Cu's and Ag's filled d levels too high, so such a compound's gap is typically 0.6 to 1.1 eV too narrow, and can close."], "values": {"host_band_gap_eV": 2.26, "stable_charges": [2, 1, 0, -2], "further_charges_may_be_stable": true, "transition_levels": [{"charges": "+2/+1", "above_valence_band_eV": 0.96, "below_conduction_band_eV": 1.3}, {"charges": "+1/0", "above_valence_band_eV": 1.18, "below_conduction_band_eV": 1.08}, {"charges": "0/-2", "above_valence_band_eV": 2.04, "below_conduction_band_eV": 0.22}], "formation_energy_with_fermi_level_at_valence_band_top_eV": {"+2": 0.84, "+1": 1.8, "0": 2.98, "-1": 5.08, "-2": 7.06, "-3": 9.45, "-4": 12.28}, "formation_energy_with_fermi_level_in_mid_gap_eV": 2.93, "growth_for_these_energies": {"favours_the_defect": "most", "chemical_potentials_from_elements_at_0_K_eV": {"Se": -0.94}, "in_equilibrium_with": ["elemental Cu", "solid ThSe₂ from the Materials Project", "solid Tl₂ThSe₃ from Alexandria"]}, "opposite_growth": {"chemical_potentials_from_elements_at_0_K_eV": {"Se": -0.15}, "in_equilibrium_with": ["solid TlCu₂Se₂ from the Materials Project", "solid Tl₄ThSe₄ from Alexandria", "solid Th₂Se₅ from the Materials Project"], "adds_to_formation_energy_eV": 0.79}, "unpaired_electrons": {"+2": 0, "+1": 1, "0": 0, "-2": null}, "capture_of_a_carrier": {"charge_before": 0, "captures": "hole", "zero_phonon_line_eV": 1.18, "relaxation_energy_eV": 0.58, "mean_phonon_energy_meV": 13, "huang_rhys_factor": 45.4, "classical_barrier_to_nonradiative_capture_eV": 0.16, "emission_peak_if_radiative_eV": 0.61, "emission_width_at_300_K_eV": 0.41}}, "structure": {"cell": {"a": 4.173, "b": 14.232, "c": 10.887}, "sites": [["Tl", "4c", 0, 0.2518, 0.25], ["Cu", "4c", 0, 0.5343, 0.25], ["Th", "4a", 0, 0, 0], ["Se", "4c", 0, 0.9328, 0.25], ["Se", "8f", 0, 0.367, 0.5664]], "relaxed_in": "r²SCAN+rVV10", "starting_structure": "a measured one from the Crystallography Open Database"}, "ground_state": {"method": "r²SCAN+rVV10", "program": "our DFT code", "energy_above_hull_meV_per_atom": 0, "magnetic_order": "none"}, "notes_on_the_results": {"notes": ["Aligned by the mean electrostatic potential, HSE06's valence-band top lies 0.33 eV below r²SCAN+rVV10's, and its conduction-band bottom 0.05 eV above r²SCAN+rVV10's, whose gap is 1.88 eV with the supercell's settings. These values leave out spin–orbit coupling, which narrows the ground state's gap by 0.02 eV. Unless it is said below, a deep level stays put while those edges move, so its depth changes by that edge's shift.", "The level (0/−2) takes more than one electron at once, but there the charge −1 lies 0.05 eV higher, so near that a negative U isn't shown.", "At a charge of +2, its nearest Cu (at first 2.44 Å away) moves about 0.55 Å outwards, and its 2 nearest Th (at first 2.91 Å away) move about 0.25 Å outwards. At a charge of +1, with one unpaired electron and 66% of the atoms' spin on two Th and one Cu, its nearest Cu (at first 2.44 Å away) moves about 0.05 Å outwards, and its 2 nearest Th (at first 2.91 Å away) move about 0.1 Å outwards. At a charge of 0, its nearest Cu (at first 2.44 Å away) moves about 0.55 Å inwards, and its 2 nearest Th (at first 2.91 Å away) move by under 0.05 Å on average. At a charge of −2, with two unpaired electrons and 68% of the atoms' spin on one Tl and two Th, one Tl atom nearby moves 3.0 Å, into the empty site, and then has 1 Cu at 2.73 Å, 2 Th at 3.16 to 3.25 Å and 2 Tl at 3.21 to 3.33 Å.", "At a charge of 0 the defect can capture a hole from the valence-band top, which frees 1.18 eV. The atoms then move, by 11.7 amu^½ Å in mass-weighted distance, and give 0.58 eV to phonons, so the emission peaks at 0.61 eV. Of that relaxation, 0.13 eV is the correction for the cell's size, mostly for the ions' polarisation beyond it. The motion and its forces are only those within the cell. By the forces that set off that motion, the phonons' mean energy is 13 meV, and so the Huang–Rhys factor is 45. That makes the band 0.20 eV wide at half its height in the cold, and 0.41 eV at 300 K. The two states' parabolas cross 0.16 eV up, which is the classical barrier to capture without light. Any error in HSE06's gap passes into these energies. Stiff modes rule the phonons' mean energy, so the Huang–Rhys factor is a lower bound. In our tests in GaN, this method's emission peaks were 0.15 to 0.9 eV too low.", "The spin isn't settled, since with no unpaired electrons the charge of −2 lies only about 0.11 eV higher than with two. Much of the conduction-band bottom lies on Th, whose 5f levels r²SCAN+rVV10 misplaces, so the defect's levels are less sure than usual. That near the conduction-band bottom, and at so high a charge, (0/−2) may not lie in the gap at all, given the error of the correction for the cell's size.", "The size correction reaches 2.1 eV, so the energy at a charge of −4 is less sure. The charge +1 is stable by only 0.11 eV, which is within this method's error, so it may not be stable at all. Each charge's spin was chosen at a k-point that splits degenerate levels, and in PBEsol unless another came close there, so a higher one may be the true one. At a charge of −2 it has in effect become Tl on Se's site beside a vacancy of Tl. No barrier to that change was calculated, so a plain vacancy may persist, with other levels. Only the nearest neighbours are listed, so longer bonds may be left out."]}, "run_times": {"this_property": ["Our DFT code, r²SCAN single point, 2 runs (12 atoms): 15 s (48 k-points) and 26 s (144 k-points) on 4 vCPUs (AMD EPYC).", "Our DFT code, r²SCAN single point with band energies (12 atoms, 48 k-points, bands at 52 k-points): 11 s on 16 vCPUs (AMD EPYC).", "Our DFT code, r²SCAN single point with band energies (12 atoms, 48 k-points, bands at 16 k-points): 23 s on 4 vCPUs (AMD EPYC).", "Our DFT code, HSE06 single point with band energies (12 atoms, 48 k-points, bands at 2 k-points): 3.6 min on 16 vCPUs (Intel Xeon).", "Our DFT code, r²SCAN single point with band energies (12 atoms, 81 k-points, bands at 4 k-points): 17 s on 4 vCPUs (Intel Xeon).", "Our DFT code, r²SCAN DFPT Γ-point phonons, permittivity and Born charges with their ground state (12 atoms, 81 k-points, further k-points of its own for the field's response): 50 s on 16 vCPUs (AMD EPYC).", "pydefect, finite-size charge corrections, 27 runs: 1 to 3 s each on 4 vCPUs, summing to 53 s.", "Its runs, timed or not, include those on the perfect crystal, and any on an element, but not those behind its hull of competing phases."]}}